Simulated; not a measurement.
{"formula": "C20H14N4", "space_group": "P-1", "property": "refractive index and optical absorption", "method": {"name": "r²SCAN+rVV10 by independent particles, moved to HSE06's gap, without excitons, local fields, phonons or spin–orbit coupling", "program": "dft", "known_error": "In our tests on three crystals of molecules or rare-gas atoms the refractive index was 6 to 9% too high, partly because their relaxed cells are denser than the measured ones."}, "notes": ["Local fields, which are strong in a molecule or a molecular ion, would lower the index most along its bonds, and can halve the birefringence.", "The onsets rest on HSE06's gap, which is too narrow in such crystals, and leave out excitons, which lower a real edge and so take back much of that error, or reverse it. In our two tests, that gap lay 0.3 and 0.4 eV above the measured edge of absorption.", "Coordinates of k are in the reciprocal axes of the conventional cell.", "The remaining notes are on the crystal's structure and ground state.", "In a crystal of molecules, the gap in r²SCAN+rVV10 was typically 35 to 45% narrower than by G₀W₀ in our tests."], "values": {"refractive_index_at_long_wavelengths": 1.94, "electronic_permittivity": 3.78, "refractive_index_at_589_nm": 2.09, "refractive_index_at_589_nm_by_polarisation": {"at 40° from a": 1.69, "at 38° from b": 2.22, "at 20° from c": 2.32}, "birefringence_at_long_wavelengths": 0.471, "birefringence_at_589_nm": 0.63, "abbe_number": 4.8, "onset_of_direct_absorption_at_1_per_μm_eV": 2.79, "onset_above_band_gap_eV": 0.12, "onset_of_direct_absorption_at_10_per_μm_eV": 2.79, "direct_absorption_at_589_nm_per_μm": 0, "efficiency_of_an_ideal_solar_cell_0.5_μm_thick_by_direct_absorption_percent": 6.0}, "structure": {"cell": {"a": 5.64, "b": 7.892, "c": 8.601, "alpha": 94.76, "beta": 106.38, "gamma": 96.07}, "sites": [["C", "2i", 0.0194, 0.2554, 0.3877], ["C", "2i", 0.0472, 0.8722, 0.8897], ["C", "2i", 0.0906, 0.7468, 0.7759], ["C", "2i", 0.113, 0.0024, 0.1704], ["C", "2i", 0.1543, 0.8775, 0.0585], ["C", "2i", 0.18, 0.134, 0.4466], ["C", "2i", 0.225, 0.0108, 0.3413], ["C", "2i", 0.2416, 0.6207, 0.2036], ["C", "2i", 0.4455, 0.5353, 0.2444], ["C", "2i", 0.4574, 0.2625, 0.8871], ["H", "2i", 0.0146, 0.6491, 0.5257], ["H", "2i", 0.0587, 0.6036, 0.2213], ["H", "2i", 0.208, 0.6508, 0.8209], ["H", "2i", 0.263, 0.138, 0.5769], ["H", "2i", 0.343, 0.9158, 0.3877], ["H", "2i", 0.3641, 0.176, 0.9487], ["H", "2i", 0.4671, 0.4244, 0.3103], ["N", "2i", 0.3061, 0.7507, 0.1195], ["N", "2i", 0.3679, 0.3907, 0.812]], "relaxed_in": "r²SCAN+rVV10", "starting_structure": "a measured one from the Crystallography Open Database"}, "ground_state": {"method": "r²SCAN+rVV10", "program": "dft", "energy_above_hull_meV_per_atom": 217, "magnetic_order": "none"}, "notes_on_the_results": {"notes": ["Every transition is moved up by 0.58 eV, which makes the least direct gap 2.79 eV, as in HSE06. The band gap in HSE06 is 2.67 eV, and without phonons nothing is absorbed between the two.", "The transition across r²SCAN+rVV10's least direct gap, at the zone-boundary point k = (0.5, 0, −0.5), is weak: its Kane energy 2|p|²/m is 0.64 eV, as a mean over polarisations. The first transition at that point whose mean Kane energy is 1 eV or more lies 1.35 eV higher. But absorption is strong just above that gap, so the transition across the least direct gap doesn't describe the edge.", "Some polarisation reaches 1 per μm at 2.79 eV, and each has done so by 3.23 eV. But they don't all reach it at once until 3.45 eV.", "Up to 10 eV, the mean ε₂, smoothed by 0.1 eV, has 7 peaks, of which the lowest in energy and the most prominent are 3.3 at 2.9 eV, 12 at 4.2 eV, 2.4 at 5.5 eV and 2.7 at 7.1 eV.", "Sunlight (AM1.5G) offers 4.3 mA/cm² above the band gap of 2.67 eV, of which a film 500 nm thick on a mirror, with no reflection at its front, absorbs 2.8 by direct transitions. With only the radiative loss of a perfect absorber with that gap, a film's efficiency would be 6.0%.", "The remaining notes are on the crystal's structure and ground state.", "Its volume ends 5% smaller than in the measured structure from which it began. The calculation leaves out thermal and zero-point expansion."]}, "run_times": {"this_property": ["HSE06 single point with band energies (38 atoms, 32 k-points, bands at 7 k-points): 29 s on 16 vCPUs (AMD EPYC).", "r²SCAN+rVV10 single point with independent-particle optics (38 atoms, 60 k-points, 147 bands, k·p interpolation between the k-points): 22 s on 16 vCPUs (AMD EPYC).", "r²SCAN+rVV10 single point with independent-particle optics (38 atoms, 60 k-points, 1 k-point for the optics, 49 empty bands): 20 s on 16 vCPUs (AMD EPYC).", "Together these used 19 vCPU-minutes."]}}